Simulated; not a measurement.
{"formula": "Ti2Mn2Sn", "space_group": "Cmmm", "property": "electric field gradients and quadrupole couplings", "method": {"name": "r²SCAN", "program": "dft", "known_error": "In our tests on 74 crystals, none a known magnet or with a U, 83 quadrupole couplings lay typically 10% from the measured ones, but small ones can be far off, and in four salts with nearly degenerate d orbitals Fe's Mössbauer splittings were mostly 1.6 to 3 times too large."}, "notes": ["The gradients are for atoms at rest. Vzz is the tensor's principal value of largest size. A coupling is the size of eQVzz/h, for the isotope's tabulated quadrupole moment Q (Stone, IAEA, INDC(NDS)-0833, 2021).", "Spin–orbit coupling is left out, which can move the gradients at and beside Sn. In our tests it moved some heavy elements' by next to nothing, and Bi's in Bi₂Se₃ by over half.", "The gradients are those of the magnetic state, whose order, uneven filling of the orbitals or slight distortion can give a site a gradient or an asymmetry that the structure's symmetry forbids. Where it makes a site's atoms differ, the largest is given. An NQR line leaves out the hyperfine field of that order, which would split it.", "The remaining notes are on the crystal's structure and ground state.", "r²SCAN can give a metal moments that are too large, or that the real one lacks, and can choose the wrong order.", "r²SCAN's large moments on Mn made several metals' volumes over 5% too large in our tests."], "caution": "Some of these results are doubtful; see the notes after them.", "values": {"sites": {"Ti": {"Vzz_1e21_V_per_m2": -3.36, "asymmetry": 0.41, "isotope": "49Ti", "quadrupole_coupling_size_MHz": 20.1, "highest_NQR_line_MHz": 4.23}, "Mn": {"Vzz_1e21_V_per_m2": 3.46, "asymmetry": 0.23, "Vzz_axis": "along c", "isotope": "55Mn", "quadrupole_coupling_size_MHz": 27.6, "highest_NQR_line_MHz": 8.2}, "Sn": {"Vzz_1e21_V_per_m2": 17.1, "asymmetry": 0.93}}}, "structure": {"cell": {"a": 4.047, "b": 13.606, "c": 3.134}, "sites": [["Ti", "4i", 0, 0.1366, 0], ["Mn", "4j", 0, 0.3051, 0.5], ["Sn", "2c", 0.5, 0, 0.5]], "relaxed_in": "r²SCAN", "starting_structure": "a guess, made by putting other elements into a known structure and scaling its cell"}, "ground_state": {"method": "r²SCAN", "program": "dft", "energy_above_hull_meV_per_atom": 166, "magnetic_order": "ferrimagnetic"}, "notes_on_the_results": {"notes": ["By Löwdin's projections, Mn's d orbitals hold 5.77 electrons, and dxy + dx²−y² − (dxz + dyz)/2 − dz² is +0.01, with z along the axis of Vzz. These counts move charge from anions to cations, so they compare only between sites with like neighbours, and to about 0.03 electron. A positive imbalance makes Vzz more positive, but uneven p orbitals, which aren't counted, often outweigh it.", "At Ti and Sn, a coarser mesh of k-points may change the gradient by up to a quarter, or by 0.04 × 10²¹ V/m² where it is small.", "Where the asymmetry is near 1, Vzz's sign and axis say little.", "The remaining notes are on the crystal's structure and ground state.", "The search of magnetic orders also led to another form, with space group Cmmm and 17.34 Å³ per atom, which is 30 meV per atom lower, and which the energy above the hull doesn't count."]}, "run_times": {"this_property": ["r²SCAN single point with electric field gradients, 2 runs (5 atoms, spin-polarised): 32 s (2,176 k-points) and 77 s (4,480 k-points) on 16 vCPUs (AMD EPYC).", "r²SCAN single point (5 atoms, 960 k-points, spin-polarised): 75 s on 4 vCPUs (AMD EPYC).", "Together these used 34 vCPU-minutes."]}}